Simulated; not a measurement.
{"formula": "AlCrSbO6", "space_group": "P4_2nm", "property": "orbital make-up of the electronic states", "method": {"name": "r²SCAN+U (U = 1 eV on Cr), with Löwdin's projections of the states", "program": "our DFT code", "known_error": "In our tests on eleven compounds of Cr to Ni, VASP's U, which acts on other orbitals than our DFT code's, gave the d states 1 to 9 points more of the valence edge, in one made the lowest empty state another band's, and moved the d states' centre up by up to 0.4 eV and the anion's p down by up to 0.6 in the five where those were compared, while another choice of orbitals often changes a share by 10 to 60% of itself."}, "notes": ["Our DFT code projects the states on free atoms' orbitals, made orthogonal by Löwdin's method, and our own script averages over energy, so counts and shares are approximate.", "A shell's centre is the mean energy of the middle 80% of its filled states, over all its element's atoms, and its marks are the means around their 10% and 90% points. Its count includes its share of the bonds, so a formally empty shell has one too.", "What a shell has below the lowest energy that is counted, as in the 2s bands of N, O and F, is left out, so its count can be short.", "Energies are from the valence-band top, and states are counted down to −12 eV, or −17 for Sb 5s. A shell may have gaps between its marks, so its centre is a mean and needn't be a level. Weight in a distant band can pull a mark far out, and the centre too.", "The U lowers the filled states of the shell that it acts on and raises the empty ones, so these figures depend on its size.", "The shares of the highest filled and the lowest empty state are means over any states that are degenerate with them. Those within 0.3 eV can differ, since a flatter band nearby can outweigh that state.", "The rest of the states lies in shells that aren't named, such as most elements' outer s, or in no orbital, as between the atoms. Most metals' empty p shells aren't projected on, so their neighbours' counts and shares take in part of that weight.", "These states are calculated without spin–orbit coupling, which would split Sb 5p.", "The remaining notes are on the crystal's structure and ground state.", "r²SCAN+U can choose the wrong magnetic order, or give one to a crystal that really has none."], "caution": "The crystal's structure or ground state is in some doubt; see the notes after the results.", "structure": {"cell": {"a": 4.482, "c": 8.913}, "sites": [["Al", "2a", 0, 0, 0], ["Cr", "2a", 0, 0, 0.3313], ["Sb", "2a", 0, 0, 0.6642], ["O", "4c", 0.1893, 0.1893, 0.1632], ["O", "4c", 0.1998, 0.1998, 0.8365], ["O", "4c", 0.2001, 0.2001, 0.494]], "relaxed_in": "r²SCAN+U (U = 1 eV on Cr)", "starting_structure": "a calculated one from the Alexandria database"}, "values": {"filled_shells": {"Al 3p": {"electrons_per_atom": 0.6, "centre_eV": -4.42, "lower_mark_eV": -6.5, "upper_mark_eV": -2.2}, "Cr 3d": {"electrons_per_atom": 3.9, "centre_eV": -3.07, "lower_mark_eV": -5.9, "upper_mark_eV": -0.6}, "Sb 5s": {"electrons_per_atom": 0.7, "centre_eV": -8.54, "lower_mark_eV": -9.0, "upper_mark_eV": -5.1}, "Sb 5p": {"electrons_per_atom": 1.1, "centre_eV": -5.25, "lower_mark_eV": -6.7, "upper_mark_eV": -2.7}, "O 2p": {"electrons_per_atom": 5.0, "centre_eV": -3.14, "lower_mark_eV": -6.3, "upper_mark_eV": -1.0}}, "shares_within_0.3_eV_of_the_valence_band_top_percent": {"O 2p": 61, "Cr 3d": 34, "Sb 5p": 1, "Al 3p": 1, "the rest": 3}, "shares_within_0.3_eV_of_the_conduction_band_bottom_percent": {"Cr 3d": 60, "O 2p": 36, "Al 3p": 1, "the rest": 3}, "shares_of_the_highest_filled_state_percent": {"O 2p": 99}, "shares_of_the_lowest_empty_state_percent": {"Cr 3d": 63, "O 2p": 31, "Al 3p": 1, "Sb 5p": 1, "the rest": 4}}, "ground_state": {"method": "r²SCAN+U", "program": "our DFT code", "energy_above_hull_meV_per_atom": 21, "magnetic_order": "antiferromagnetic"}, "notes_on_the_results": {"notes": ["The remaining notes are on the crystal's structure and ground state.", "The electrons with a U may settle in several states, and this is the lowest that a search found in this cell.", "In our tests on oxides of tetravalent or pentavalent Cr, so narrow a gap in r²SCAN with a U was typically a quarter of HSE06's. So it may be several times too narrow, though the only one that we could set against measurement was too wide."]}, "run_times": {"this_property": ["Our DFT code, r²SCAN+U single point with density of states (36 atoms, 5×5×5 k-mesh, 10×10×10 k-mesh for the density of states, spin-polarised): 3.7 min on 16 vCPUs (AMD EPYC)."]}}